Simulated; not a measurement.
{"property": "core-level binding energies and their shifts (XPS)", "surface": "bare Pd(111)", "species": "GeH4 (germane), after a reaction on the surface. It is split into GeH (bonded to the surface's Pd) and 3 × H (bonded to the surface's Pd). Within the adsorbate 3 Ge–H bonds opened.", "structure_from": "r²SCAN+rVV10 in our DFT code relaxed it, after a search with a learned potential. That search was for the whole adsorbate and met this product on the way, so other products may lie lower, and the barrier to it wasn't calculated. In that functional it lies at -3.93 eV from the clean slab and the free adsorbate.", "series": ["Core levels of the products of the adsorption of the hydrides of Ge, As, Se and Br on bare Pd(111), changing the element", "Core levels of the products of the adsorption of the compounds MH4 on bare Pd(111), changing the central atom M", "Core levels of the products of the adsorption of GeH4 on the close-packed faces of bare metals, changing the metal"], "slab": "The slab was cut from the bulk crystal, with 4 atomic layers. The lowest 2 are held at the bulk's places. Here its cell has 64 Pd, Ge and 4 H in all, on 1.05 nm², which makes 0.95 of the added species per nm².", "definition": "A binding energy is the energy that takes one electron out of that atom's core shell, with the other electrons relaxed and the nuclei held, as in the main line of an X-ray photoelectron spectrum (XPS). It counts from the Fermi level. For a shift from a gas, the clean face's work function is added. A shift is this line less the other, so that a positive one is a higher binding energy. Its initial-state part is the change in the depth of the shell's Kohn–Sham level without a hole, and its final-state part is the rest, which is negative where the hole is better screened. Satellites, multiplets and vibrations are left out.", "method": "Plane-wave PAW DFT in VASP 6.6.1, in r²SCAN, RPBE and PBEsol, all on that one structure, with a cutoff of 450 eV, real-space projectors, Gaussian smearing of 0.15 eV, a shifted 3×3 mesh, and the Coulomb kernel cut off across the vacuum. The PAW files are Pd, Ge_d and H. Each energy is the difference of two self-consistent total energies, with and without the hole (ΔSCF). The hole is spherical and has no spin, and the rest of the core is frozen. The runs have no spin. The electron goes to the Fermi level. Our own classical correction, for a charge and its mirror image with the calculated dipole, takes out the repulsion of the hole's periodic images. Ge's 3d shell is in the valence, so a hole in its 3p shell stands in for one in 3d. Charges are Bader's, from critic2, and count the hole's own. They're only a rough guide to a shift, since a hole makes its atom's basin swell, and the border between two atoms of one element moves easily. So a species' gain of Bader electrons overstates what the hole draws from the slab, most of all where its atom is bonded to the surface. A bond here is a distance within about 0.4 Å of the sum of two covalent radii.", "scale": "The calculation gives only differences, so each functional is made to match one measured line of each element, which no shift depends on: Ge 3d5/2 at 36.85 eV in GeH4 gas (our estimate from the unresolved doublet's 36.9 eV in Perry and Jolly, 1973, on a later calibration); Pd 3d5/2 at 335.08 eV from the Fermi level in palladium (as given by NIST Technical Note 1289).", "known_errors": "Our lab check was on faces of metals, clean and with atoms or small molecules. r²SCAN missed 19 measured shifts of the substrate's own top atoms by 0.07 eV on average, or 20% of their mean size (RPBE by 0.06 eV and PBEsol by 0.06 eV), and by 0.1 at most, and had the right sign in 15 of the 15 of 0.2 eV or more. It missed 34 binding energies by 0.20 eV on average, or 0.05% (RPBE by 0.26 eV and PBEsol by 0.27 eV), and by 0.7 at most. In a change of those from one species or surface to another it missed by 0.29 eV, or 23% of the changes' mean size. That met our own marks. It had no case like this one, with such a species on this sort of substrate, so these values' errors may be larger. On the molecules by which we chose the PAW files, r²SCAN's shifts differed on average from those of all-electron PySCF, whose whole core relaxes, by 0.04 eV for Ge (1%; 5 molecules; 0.10 eV in the final-state part alone) and 0.12 eV for Pd (in a shift of only 0.0; 2 molecules; 0.01 eV in the final-state part alone). In tests on Al, Cu or Ru, a line moved by 0.02 eV on average and 0.07 at most with the holes twice as far apart, at the same coverage (6 holes, in PBEsol); by 0.01 eV on average and 0.02 at most with a finer k-mesh (6 holes, in PBEsol); by 0.04 eV on average and 0.14 at most with a cutoff of 600 eV and exact projectors (6 holes, in r²SCAN). At the top of a tall species the holes' distance moved one by 0.11 eV. No thicker slab of a metal was tested. No shift of a surface species from a free molecule was checked against measurements, and such a one also has the error of the face's vacuum level. The lines are for this coverage, and include the field of the species in the other cells. In three PBEsol tests outside metals, a quarter of the coverage moved a line by 0.14 to 0.37 eV, or 14 to 27% of the species' change to the vacuum level. A line also depends on its structure: bonds 0.02 Å shorter moved one molecule's Hf 4f by 0.22 eV.", "substrate": {"about": "Its own lines are of a hole in a supercell of 64 atoms of the bulk crystal, at the slab's calculated lattice. The scales' crystals have lattices of their own, so even a pure metal's line can differ a little from the one that sets its scale.", "binding_energy_eV": {"Pd 3d5/2": {"r²SCAN": 335.09, "RPBE": 335.09, "PBEsol": 335.09}}, "clean_face's_work_function_eV": {"r²SCAN": 5.28, "RPBE": 5.08, "PBEsol": 5.4}, "work_function_with_the_species_in_r²SCAN_eV": 4.97}, "lines": [{"line": "Ge 3d5/2", "atom": "Ge1", "which_is": "Ge in GeH, bonded to H, and to 3 Pd of the surface", "atoms_like_it_with_itself": 1, "bond_lengths_ang": {"H": [1.54], "surface Pd": [2.34, 2.34, 2.34]}, "height_over_the_clean_face's_outermost_heavy_atom_ang": 1.8, "binding_energy_eV": {"r²SCAN": 29.15, "RPBE": 29.3, "PBEsol": 29.29}, "shifts": [{"from": "free GeH4's Ge bonded to 4 H", "eV": {"r²SCAN": -2.42, "RPBE": -2.48, "PBEsol": -2.17}, "initial-state_part_in_r²SCAN_eV": 1.48, "final-state_part_in_r²SCAN_eV": -3.9}], "in_r²SCAN": {"bader_charge_without_and_with_the_hole_e": [0.82, 0.52], "species'_gain_of_bader_electrons_with_the_hole": 1.23, "correction_for_the_hole's_images_already_included_eV": 0.0}}, {"line": "Pd 3d5/2", "atom": "Pd2", "which_is": "surface Pd bonded to H and 9 Pd, and to Ge of the species", "atoms_like_it_with_itself": 3, "bond_lengths_ang": {"H": [1.83], "Pd": "2.75 to 2.82", "species Ge": [2.34]}, "height_over_the_clean_face's_outermost_heavy_atom_ang": 0.1, "binding_energy_eV": {"r²SCAN": 335.96, "RPBE": 335.87, "PBEsol": 335.82}, "shifts": [{"from": "the substrate's own line", "eV": {"r²SCAN": 0.87, "RPBE": 0.78, "PBEsol": 0.73}, "initial-state_part_in_r²SCAN_eV": 0.37, "final-state_part_in_r²SCAN_eV": 0.5}], "in_r²SCAN": {"bader_charge_without_and_with_the_hole_e": [-0.11, 0.1], "correction_for_the_hole's_images_already_included_eV": 0.0}}, {"line": "Pd 3d5/2", "atom": "Pd3", "which_is": "surface Pd bonded to H and 9 Pd", "atoms_like_it_with_itself": 6, "bond_lengths_ang": {"H": [1.79], "Pd": "2.69 to 2.81"}, "height_over_the_clean_face's_outermost_heavy_atom_ang": 0.0, "binding_energy_eV": {"r²SCAN": 335.11, "RPBE": 335.08, "PBEsol": 335.05}, "shifts": [{"from": "the substrate's own line", "eV": {"r²SCAN": 0.03, "RPBE": -0.01, "PBEsol": -0.03}, "initial-state_part_in_r²SCAN_eV": -0.25, "final-state_part_in_r²SCAN_eV": 0.28}], "in_r²SCAN": {"bader_charge_without_and_with_the_hole_e": [0.0, 0.18], "correction_for_the_hole's_images_already_included_eV": 0.0}}], "agreement_of_the_functionals": {"shifts_whose_sign_they_agree_on": 2, "shifts_whose_sign_they_disagree_on": 0, "other_shifts_within_0.1_eV_of_zero_in_one_or_more": 1, "their_mean_span": "0.17 eV, or 15% of the shifts' mean size"}, "clean_face's_top_atoms'_binding_energies_in_r²SCAN_eV": ["Pd bonded to 9 Pd, 0.0 Å deep: 334.83", "Pd bonded to 12 Pd, 2.2 Å deep: 335.02"], "structure": {"about": "In Å, with z along the outward normal. The atoms with lines are numbered, and the rest of the species and the slab's nearest atoms follow.", "cell_ang": [[11.004, 0.0, 0.0], [-5.502, 9.529, 0.0], [0.0, 0.0, 21.0]], "atoms": ["Ge1 0.00 0.00 0.00", "Pd2 -1.41 -0.82 -1.68", "Pd3 -4.15 -0.78 -1.71", "H 0.01 0.00 1.54", "H -2.82 -1.65 -0.87", "Pd 1.41 -0.82 -1.68", "Pd 0.01 1.63 -1.68", "Pd -6.84 -0.79 -1.70", "Pd -5.49 1.59 -1.75", "Pd -5.50 -3.18 -1.74", "Pd -2.75 -3.22 -1.72", "Pd -2.79 1.61 -1.73", "Pd -5.49 -0.02 -3.99", "Pd -2.74 -0.01 -3.98", "Pd -4.11 -2.39 -3.99", "Pd -1.36 -2.39 -3.98", "Pd 0.01 -3.23 -1.73", "Pd 0.01 -0.01 -3.97", "H -8.19 -1.63 -0.85", "H 0.02 3.27 -0.87"]}, "run_times": ["the ground state of a slab in VASP, in PBEsol and then RPBE and then r²SCAN (69 atoms): 2,078 s on 16 vCPUs (Intel Xeon).", "a core hole of a slab in VASP, in PBEsol and then RPBE and then r²SCAN, 3 runs (69 atoms): 1,402 to 2,240 s each on 16 vCPUs (AMD EPYC, Intel Xeon)."]}